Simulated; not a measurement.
{"formula": "La4N2Se2S", "space_group": "C2/m", "property": "spin–orbit splittings at the band edges", "method": {"name": "r²SCAN with spin–orbit coupling", "program": "dft", "known_error": "In our tests on 11 semiconductors with no atom heavier than tellurium, r²SCAN's split-off energies were typically 5% under the measured ones (in Carrier and Wei, arXiv:cond-mat/0403409), while its gaps are usually too narrow, and its spin splittings have had only one test against measurement (Sakano et al., arXiv:1205.3005)."}, "notes": ["The bands, and so the gap, were made self-consistent with spin–orbit coupling, with no atom moved.", "The crystal has an inversion, which with time reversal keeps every level twofold, so no band's spins are split.", "The remaining notes are on the crystal's structure and ground state.", "The gap in r²SCAN is typically 20 to 30% too narrow, by our tests."], "values": {"r²SCAN_gap_without_the_coupling_eV": 1.19, "r²SCAN_gap_with_the_coupling_eV": 1.17, "valence_top_at": "Γ", "conduction_bottom_at": "Γ", "valence_spin_splitting_meV": 0, "valence_spin_splitting_coefficient_α_eV_Å": 0, "conduction_spin_splitting_meV": 0, "conduction_spin_splitting_coefficient_α_eV_Å": 0}, "structure": {"cell": {"a": 15.572, "b": 4.08, "c": 7.435, "beta": 109.98}, "sites": [["La", "4i", 0.2131, 0, 0.1705], ["La", "4i", 0.4632, 0, 0.2432], ["N", "4i", 0.3277, 0, 0.0183], ["Se", "4i", 0.1275, 0, 0.5377], ["S", "2a", 0, 0, 0]], "relaxed_in": "r²SCAN", "starting_structure": "a calculated one from the Alexandria database"}, "ground_state": {"method": "r²SCAN", "program": "dft", "energy_above_hull_meV_per_atom": 21, "magnetic_order": "none"}, "notes_on_the_results": {"notes": ["Without the coupling, neither edge is a threefold level that lies clear of the other bands, so no split-off energy is given."]}, "run_times": {"this_property": ["r²SCAN+SOC single point with band energies (9 atoms, 48 k-points, with a search for the band edges over many further k-points): 14 s on 16 vCPUs (AMD EPYC)."]}}